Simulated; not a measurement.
{"formula": "LaZn2Al4", "space_group": "Cmmm", "property": "Bader charges", "method": {"name": "r²SCAN, with Bader's analysis of the density", "program": "our DFT code", "known_error": "In our tests on over 100 crystals, our DFT code's and VASP's mean charges of an element differed by 0.01 e in the median, and by about 0.3 e at most, in perchlorates, where our DFT code's match a calculation with all the electrons."}, "notes": ["Sites are numbered by element in the order of the structure's list, and are given only where an element's atoms differ by 0.05 e or more.", "A Bader charge is not an oxidation state: in a salt it's usually smaller, and in an alloy it also counts how the atoms share the space.", "Our own script averages the atoms' charges, and gives any maximum of the density on a bond between two like atoms of a non-metal or metalloid to those atoms.", "Electrons between the atoms, as in an electride, count as an atom's unless the density has a maximum there."], "values": {"mean_charges_e": {"La": 1.41, "Zn": -1.23, "Al": 0.26}, "charges_of_unlike_sites_e": {"Al1": 0.21, "Al2": 0.31}, "mean_basin_volumes_Å3": {"La": 23.0, "Zn": 21.8, "Al": 16.2}}, "structure": {"cell": {"a": 4.266, "b": 14.551, "c": 4.231}, "sites": [["La", "2a", 0, 0, 0], ["Zn", "4j", 0, 0.4146, 0.5], ["Al", "4i", 0, 0.3123, 0], ["Al", "4j", 0, 0.1855, 0.5]], "relaxed_in": "r²SCAN", "starting_structure": "a calculated one from the Alexandria database"}, "ground_state": {"method": "r²SCAN", "program": "our DFT code", "energy_above_hull_meV_per_atom": 60, "magnetic_order": "none"}, "run_times": {"this_property": ["Our DFT code, r²SCAN single point with Bader charges (7 atoms, 672 k-points): 25 s on 4 vCPUs (AMD EPYC)."]}}